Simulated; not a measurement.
{"formula": "CaPdAl11", "space_group": "C2/m", "property": "electric field gradients and quadrupole couplings", "method": {"name": "r²SCAN", "program": "dft", "known_error": "In our tests on 74 crystals, 83 quadrupole couplings of various elements lay typically 10% from the measured ones, and within 25% four times in five, though small ones can be far off."}, "notes": ["The gradients are for atoms at rest. Vzz is the tensor's principal value of largest size. A coupling is the size of eQVzz/h, for the isotope's tabulated quadrupole moment Q (Stone, IAEA, INDC(NDS)-0833, 2021). A site's number counts its element's sites in the structure's order."], "caution": "Some of these results are doubtful; see the notes after them.", "values": {"sites": {"Ca": {"Vzz_1e21_V_per_m2": -0.6, "asymmetry": 0.9, "isotope": "43Ca", "quadrupole_coupling_size_MHz": 0.592, "highest_NQR_line_MHz": 0.116}, "Pd": {"Vzz_1e21_V_per_m2": null}, "Al1": {"Vzz_1e21_V_per_m2": 1.14, "asymmetry": 0.95, "Vzz_axis": "at 81° to its shortest bond (to Pd)", "isotope": "27Al", "quadrupole_coupling_size_MHz": 4.06, "highest_NQR_line_MHz": 1.08}, "Al2": {"Vzz_1e21_V_per_m2": -0.92, "asymmetry": 0.87, "Vzz_axis": "at 13° to its shortest bond (to Al)", "isotope": "27Al", "quadrupole_coupling_size_MHz": 3.27, "highest_NQR_line_MHz": 0.883}, "Al3": {"Vzz_1e21_V_per_m2": 1.54, "asymmetry": 0.23, "Vzz_axis": "at 79° to its shortest bond (to Pd)", "isotope": "27Al", "quadrupole_coupling_size_MHz": 5.47, "highest_NQR_line_MHz": 1.62}, "Al4": {"Vzz_1e21_V_per_m2": 1.02, "asymmetry": 0.89, "Vzz_axis": "at 84° to its shortest bond (to Al)", "isotope": "27Al", "quadrupole_coupling_size_MHz": 3.63, "highest_NQR_line_MHz": 0.977}}}, "structure": {"cell": {"a": 5.196, "b": 12.772, "c": 7.188, "beta": 110.18}, "sites": [["Ca", "2a", 0, 0, 0], ["Pd", "2d", 0, 0.5, 0.5], ["Al", "2c", 0, 0, 0.5], ["Al", "4e", 0.25, 0.25, 0], ["Al", "8j", 0.1096, 0.3902, 0.2259], ["Al", "8j", 0.1736, 0.1773, 0.3553]], "relaxed_in": "r²SCAN", "starting_structure": "a calculated one from the Alexandria database"}, "ground_state": {"method": "r²SCAN", "program": "dft", "energy_above_hull_meV_per_atom": 59, "magnetic_order": "none"}, "notes_on_the_results": {"notes": ["In 10²¹ V/m², Vzz comes out as +0.43 (asymmetry 0.43) at Pd. That isn't given as a value, since it changes much with the k-points.", "At Al2, a coarser mesh of k-points changes the gradient by 6%.", "By Löwdin's projections, Al1's p orbital along the axis of Vzz holds 0.74 electrons, and the two across it 0.76 each on average; Al3's p orbital along the axis of Vzz holds 0.69 electrons, and the two across it 0.75 each on average; Al4's p orbital along the axis of Vzz holds 0.64 electrons, and the two across it 0.70 each on average. These counts move charge from anions to cations, so they compare only between sites with like neighbours, and to about 0.03 electron. In our tests an imbalance of under 0.2 electron followed the gradient poorly.", "At Ca, a coarser mesh of k-points may change the gradient by up to a quarter, or by 0.04 × 10²¹ V/m² where it is small.", "Where the asymmetry is near 1, Vzz's sign and axis say little."]}, "run_times": {"this_property": ["r²SCAN single point with electric field gradients, 2 runs (13 atoms): 8 s (384 k-points) and 10 s (900 k-points) on 16 vCPUs (AMD EPYC).", "r²SCAN single point (13 atoms, 450 k-points): 13 s on 16 vCPUs (AMD EPYC).", "Together these used 8.3 vCPU-minutes."]}}